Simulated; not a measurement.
{"material": "amorphous Ba₀.₆Ca₀.₄O₁ on GaN", "family": "amorphous insulators on GaN and silicon carbide", "design": {"channel": "GaN", "host": "Ba", "guest": "Ca", "share": 0.4, "nitrogen": 0}, "what": "one periodic stack of amorphous Ba₀.₆Ca₀.₄O₁ and GaN(0001), with two interfaces", "formula": "Ba30Ca20Ga120H18N120O59", "method": "Quenched from the melt with the learned potential PET-MAD, and partly relaxed in r²SCAN with the channel's inner planes held. The barriers use this stack's line-up, HSE06 edges for the channel, and dielectric-dependent PBE0 edges for the vibrating glass. The channel is two mirrored halves, whose backs are capped with hydrogen and face each other across a gap.", "check_against_measurements": {"summary": "Barriers for holes were compared with 18 photoemission values from three groups, mostly of simple oxides on GaN. A change of insulator within one group's values was 0.63 eV off, against 1.03 eV for predicting no change, but among the metal oxides alone it was hardly better than predicting no change. Barriers for electrons failed the same check (1.6 eV off, no better than no change), and oxynitrides, the interface's own dipole and the other properties are unchecked.", "properties": {"barrier for holes": {"bar": "missed, with an error in a change of 0.63 eV, where 0.5 was allowed and predicting no change gives 1.03", "least_change_taken_as_resolved": "0.65 eV"}}, "failed": {"barrier for electrons": "an error in a change of 1.63 eV, against a bar of 0.50 and 1.60 for predicting no change"}}, "known_limit": "Against 12 measured cases on GaN and SiC, ten of this method's conduction edges were within about 0.8 eV, as often high as low. MgO's was about 3 eV too low, and that of an oxide of Al and Ti 1.5 eV too high. So a change in the barrier for electrons between insulators was no better than predicting none.", "caveats": ["By our own rule, a cell is partly crystallised if its cations' strongest Bragg peak is over half a perfect crystal's. Glassy ones have 0.15 to 0.4 of it, and some lie between.", "The hybrid's gaps of these glasses can miss those of real films by about 2 eV either way. Silica's is 9.9 eV against a measured 8.9 (Afanas'ev and Stesmans, 2000), and MgO's barriers on GaN are 2.3 eV for holes and 0.1 for electrons, against a measured 1.2 and 2.8 (Supardan and colleagues, 2019)."], "quench_ps": 13.8, "partly_crystallised": false, "strongest_bragg_peak_of_the_cations": 0.304, "barriers_ev": {"electrons": 1.644, "holes": -0.578}, "r2scan_gap_at_one_k_point_ev": 0.939, "largest_force_left_ev_angstrom": 0.254, "structure_from_learned_potential": {"lattice_angstrom": [[9.567, 5.524, 0.0], [-9.567, 5.524, 0.0], [0.0, 0.0, 55.634]], "sites_fractional": [["Ga", 0.0018, 0.5025, 0.4982], ["Ga", 0.1547, 0.8196, 0.5065], ["Ga", 0.9973, 0.9997, 0.5067], ["Ga", 0.1697, 0.3372, 0.4965], ["Ga", 0.3363, 0.6707, 0.507], ["Ga", 0.3338, 0.1626, 0.4985], ["Ga", 0.4871, 0.4859, 0.5076], ["Ga", 0.6645, 0.8293, 0.5065], ["Ga", 0.4928, 0.0025, 0.5075], ["Ga", 0.669, 0.331, 0.508], ["Ga", 0.8278, 0.6664, 0.4964], ["Ga", 0.8292, 0.1595, 0.507], ["N", 0.17, 0.6656, 0.4922], ["N", 0.3199, 0.989, 0.4929], ["N", 0.1663, 0.1668, 0.4926], ["N", 0.3354, 0.5048, 0.4922], ["N", 0.5004, 0.8378, 0.4944], ["N", 0.5029, 0.3297, 0.4935], ["N", 0.6541, 0.6547, 0.4932], ["N", 0.8325, 0.9971, 0.4934], ["N", 0.6661, 0.1661, 0.4944], ["N", 0.8327, 0.499, 0.4923], ["N", 0.997, 0.834, 0.4926], ["N", 0.9972, 0.3312, 0.4931], ["Ga", 0.17, 0.6689, 0.4571], ["Ga", 0.3328, 0.9966, 0.4574], ["Ga", 0.1653, 0.1642, 0.4563], ["Ga", 0.3369, 0.5043, 0.4571], ["Ga", 0.5007, 0.835, 0.459], ["Ga", 0.5029, 0.3354, 0.4577], ["Ga", 0.6621, 0.666, 0.4574], ["Ga", 0.8326, 0.9992, 0.4585], ["Ga", 0.6659, 0.1659, 0.459], ["Ga", 0.8313, 0.4976, 0.4562], ["Ga", 0.0027, 0.8362, 0.4572], ["Ga", 0.9969, 0.3309, 0.4563], ["N", 0.0, 0.5, 0.4461], ["N", 0.1667, 0.8333, 0.4461], ["N", 0.0, 0.0, 0.4461], ["N", 0.1667, 0.3333, 0.4461], ["N", 0.3333, 0.6667, 0.4461], ["N", 0.3333, 0.1667, 0.4461], ["N", 0.5, 0.5, 0.4461], ["N", 0.6667, 0.8333, 0.4461], ["N", 0.5, 0.0, 0.4461], ["N", 0.6667, 0.3333, 0.4461], ["N", 0.8333, 0.6667, 0.4461], ["N", 0.8333, 0.1667, 0.4461], ["Ga", 0.0, 0.5, 0.411], ["Ga", 0.1667, 0.8333, 0.411], ["Ga", 0.0, 0.0, 0.411], ["Ga", 0.1667, 0.3333, 0.411], ["Ga", 0.3333, 0.6667, 0.411], ["Ga", 0.3333, 0.1667, 0.411], ["Ga", 0.5, 0.5, 0.411], ["Ga", 0.6667, 0.8333, 0.411], ["Ga", 0.5, 0.0, 0.411], ["Ga", 0.6667, 0.3333, 0.411], ["Ga", 0.8333, 0.6667, 0.411], ["Ga", 0.8333, 0.1667, 0.411], ["N", 0.1667, 0.6667, 0.3995], ["N", 0.3333, 1.0, 0.3995], ["N", 0.1667, 0.1667, 0.3995], ["N", 0.3333, 0.5, 0.3995], ["N", 0.5, 0.8333, 0.3995], ["N", 0.5, 0.3333, 0.3995], ["N", 0.6667, 0.6667, 0.3995], ["N", 0.8333, 1.0, 0.3995], ["N", 0.6667, 0.1667, 0.3995], ["N", 0.8333, 0.5, 0.3995], ["N", 0.0, 0.8333, 0.3995], ["N", 1.0, 0.3333, 0.3995], ["Ga", 0.1667, 0.6667, 0.3643], ["Ga", 0.3333, 1.0, 0.3643], ["Ga", 0.1667, 0.1667, 0.3643], ["Ga", 0.3333, 0.5, 0.3643], ["Ga", 0.5, 0.8333, 0.3643], ["Ga", 0.5, 0.3333, 0.3643], ["Ga", 0.6667, 0.6667, 0.3643], ["Ga", 0.8333, 1.0, 0.3643], ["Ga", 0.6667, 0.1667, 0.3643], ["Ga", 0.8333, 0.5, 0.3643], ["Ga", 0.0, 0.8333, 0.3643], ["Ga", 1.0, 0.3333, 0.3643], ["N", 0.0, 0.5, 0.3528], ["N", 0.1667, 0.8333, 0.3528], ["N", 0.0, 0.0, 0.3528], ["N", 0.1667, 0.3333, 0.3528], ["N", 0.3333, 0.6667, 0.3528], ["N", 0.3333, 0.1667, 0.3528], ["N", 0.5, 0.5, 0.3528], ["N", 0.6667, 0.8333, 0.3528], ["N", 0.5, 0.0, 0.3528], ["N", 0.6667, 0.3333, 0.3528], ["N", 0.8333, 0.6667, 0.3528], ["N", 0.8333, 0.1667, 0.3528], ["Ga", 0.0, 0.5, 0.3176], ["Ga", 0.1667, 0.8333, 0.3176], ["Ga", 0.0, 0.0, 0.3176], ["Ga", 0.1667, 0.3333, 0.3176], ["Ga", 0.3333, 0.6667, 0.3176], ["Ga", 0.3333, 0.1667, 0.3176], ["Ga", 0.5, 0.5, 0.3176], ["Ga", 0.6667, 0.8333, 0.3176], ["Ga", 0.5, 0.0, 0.3176], ["Ga", 0.6667, 0.3333, 0.3176], ["Ga", 0.8333, 0.6667, 0.3176], ["Ga", 0.8333, 0.1667, 0.3176], ["N", 0.1667, 0.6667, 0.3061], ["N", 0.3333, 1.0, 0.3061], ["N", 0.1667, 0.1667, 0.3061], ["N", 0.3333, 0.5, 0.3061], ["N", 0.5, 0.8333, 0.3061], ["N", 0.5, 0.3333, 0.3061], ["N", 0.6667, 0.6667, 0.3061], ["N", 0.8333, 1.0, 0.3061], ["N", 0.6667, 0.1667, 0.3061], ["N", 0.8333, 0.5, 0.3061], ["N", 0.0, 0.8333, 0.3061], ["N", 1.0, 0.3333, 0.3061], ["H", 0.3333, 1.0, 0.2878], ["H", 0.1667, 0.1667, 0.2878], ["H", 0.3333, 0.5, 0.2878], ["H", 0.5, 0.8333, 0.2878], ["H", 0.6667, 0.6667, 0.2878], ["H", 0.6667, 0.1667, 0.2878], ["H", 0.8333, 0.5, 0.2878], ["H", 0.0, 0.8333, 0.2878], ["H", 1.0, 0.3333, 0.2878], ["Ga", 0.0067, 0.5043, 0.9972], ["Ga", 0.1632, 0.8533, 0.0028], ["Ga", 0.0223, 0.0006, 0.9999], ["Ga", 0.164, 0.3252, 0.9975], ["Ga", 0.3368, 0.6771, 0.9979], ["Ga", 0.3321, 0.1643, 0.0101], ["Ga", 0.4848, 0.4944, 0.9985], ["Ga", 0.6758, 0.8321, 0.9973], ["Ga", 0.4985, 0.0034, 0.9974], ["Ga", 0.67, 0.3401, 0.9976], ["Ga", 0.8446, 0.666, 0.0002], ["Ga", 0.8371, 0.168, 0.0052], ["N", 0.1686, 0.6799, 0.0099], ["N", 0.3395, 0.0009, 0.014], ["N", 0.1681, 0.1694, 0.0139], ["N", 0.3242, 0.5021, 0.0106], ["N", 0.5101, 0.8406, 0.0097], ["N", 0.5003, 0.3347, 0.0115], ["N", 0.6651, 0.6591, 0.0095], ["N", 0.8453, 0.0018, 0.0093], ["N", 0.6681, 0.1696, 0.01], ["N", 0.8378, 0.4963, 0.0112], ["N", 0.9922, 0.8312, 0.0148], ["N", 0.0038, 0.3364, 0.0109], ["Ga", 0.1669, 0.6676, 0.0457], ["Ga", 0.3343, 0.9971, 0.0487], ["Ga", 0.1636, 0.1673, 0.0484], ["Ga", 0.332, 0.5005, 0.0458], ["Ga", 0.5014, 0.8339, 0.0454], ["Ga", 0.5039, 0.3376, 0.0473], ["Ga", 0.6668, 0.6657, 0.0454], ["Ga", 0.8343, 0.9978, 0.0464], ["Ga", 0.6649, 0.1671, 0.0463], ["Ga", 0.8348, 0.4997, 0.0461], ["Ga", 0.9984, 0.8324, 0.0484], ["Ga", 0.0026, 0.3362, 0.0466], ["N", 0.0, 0.5, 0.0582], ["N", 0.1667, 0.8333, 0.0582], ["N", 0.0, 0.0, 0.0582], ["N", 0.1667, 0.3333, 0.0582], ["N", 0.3333, 0.6667, 0.0582], ["N", 0.3333, 0.1667, 0.0582], ["N", 0.5, 0.5, 0.0582], ["N", 0.6667, 0.8333, 0.0582], ["N", 0.5, 0.0, 0.0582], ["N", 0.6667, 0.3333, 0.0582], ["N", 0.8333, 0.6667, 0.0582], ["N", 0.8333, 0.1667, 0.0582], ["Ga", 0.0, 0.5, 0.0934], ["Ga", 0.1667, 0.8333, 0.0934], ["Ga", 0.0, 0.0, 0.0934], ["Ga", 0.1667, 0.3333, 0.0934], ["Ga", 0.3333, 0.6667, 0.0934], ["Ga", 0.3333, 0.1667, 0.0934], ["Ga", 0.5, 0.5, 0.0934], ["Ga", 0.6667, 0.8333, 0.0934], ["Ga", 0.5, 0.0, 0.0934], ["Ga", 0.6667, 0.3333, 0.0934], ["Ga", 0.8333, 0.6667, 0.0934], ["Ga", 0.8333, 0.1667, 0.0934], ["N", 0.1667, 0.6667, 0.1049], ["N", 0.3333, 1.0, 0.1049], ["N", 0.1667, 0.1667, 0.1049], ["N", 0.3333, 0.5, 0.1049], ["N", 0.5, 0.8333, 0.1049], ["N", 0.5, 0.3333, 0.1049], ["N", 0.6667, 0.6667, 0.1049], ["N", 0.8333, 1.0, 0.1049], ["N", 0.6667, 0.1667, 0.1049], ["N", 0.8333, 0.5, 0.1049], ["N", 0.0, 0.8333, 0.1049], ["N", 1.0, 0.3333, 0.1049], ["Ga", 0.1667, 0.6667, 0.14], ["Ga", 0.3333, 1.0, 0.14], ["Ga", 0.1667, 0.1667, 0.14], ["Ga", 0.3333, 0.5, 0.14], ["Ga", 0.5, 0.8333, 0.14], ["Ga", 0.5, 0.3333, 0.14], ["Ga", 0.6667, 0.6667, 0.14], ["Ga", 0.8333, 1.0, 0.14], ["Ga", 0.6667, 0.1667, 0.14], ["Ga", 0.8333, 0.5, 0.14], ["Ga", 0.0, 0.8333, 0.14], ["Ga", 1.0, 0.3333, 0.14], ["N", 0.0, 0.5, 0.1516], ["N", 0.1667, 0.8333, 0.1516], ["N", 0.0, 0.0, 0.1516], ["N", 0.1667, 0.3333, 0.1516], ["N", 0.3333, 0.6667, 0.1516], ["N", 0.3333, 0.1667, 0.1516], ["N", 0.5, 0.5, 0.1516], ["N", 0.6667, 0.8333, 0.1516], ["N", 0.5, 0.0, 0.1516], ["N", 0.6667, 0.3333, 0.1516], ["N", 0.8333, 0.6667, 0.1516], ["N", 0.8333, 0.1667, 0.1516], ["Ga", 0.0, 0.5, 0.1867], ["Ga", 0.1667, 0.8333, 0.1867], ["Ga", 0.0, 0.0, 0.1867], ["Ga", 0.1667, 0.3333, 0.1867], ["Ga", 0.3333, 0.6667, 0.1867], ["Ga", 0.3333, 0.1667, 0.1867], ["Ga", 0.5, 0.5, 0.1867], ["Ga", 0.6667, 0.8333, 0.1867], ["Ga", 0.5, 0.0, 0.1867], ["Ga", 0.6667, 0.3333, 0.1867], ["Ga", 0.8333, 0.6667, 0.1867], ["Ga", 0.8333, 0.1667, 0.1867], ["N", 0.1667, 0.6667, 0.1982], ["N", 0.3333, 1.0, 0.1982], ["N", 0.1667, 0.1667, 0.1982], ["N", 0.3333, 0.5, 0.1982], ["N", 0.5, 0.8333, 0.1982], ["N", 0.5, 0.3333, 0.1982], ["N", 0.6667, 0.6667, 0.1982], ["N", 0.8333, 1.0, 0.1982], ["N", 0.6667, 0.1667, 0.1982], ["N", 0.8333, 0.5, 0.1982], ["N", 0.0, 0.8333, 0.1982], ["N", 1.0, 0.3333, 0.1982], ["H", 0.3333, 1.0, 0.2166], ["H", 0.1667, 0.1667, 0.2166], ["H", 0.3333, 0.5, 0.2166], ["H", 0.5, 0.8333, 0.2166], ["H", 0.6667, 0.6667, 0.2166], ["H", 0.6667, 0.1667, 0.2166], ["H", 0.8333, 0.5, 0.2166], ["H", 0.0, 0.8333, 0.2166], ["H", 1.0, 0.3333, 0.2166], ["O", 0.7046, 0.8281, 0.9647], ["Ca", 0.4404, 0.8018, 0.7127], ["Ba", 0.0647, 0.7543, 0.6188], ["O", 0.7634, 0.2822, 0.7073], ["Ba", 0.9984, 0.3843, 0.621], ["O", 0.9552, 0.3481, 0.7533], ["O", 0.9185, 0.4561, 0.9062], ["O", 0.1744, 0.6388, 0.7184], ["O", 0.9895, 0.543, 0.6575], ["O", 0.1151, 0.6508, 0.8607], ["O", 0.1064, 0.7546, 0.8026], ["Ba", 0.754, 0.7465, 0.7235], ["O", 0.2803, 0.8341, 0.5909], ["O", 0.7088, 0.0361, 0.7978], ["Ba", 0.6063, 0.6326, 0.89], ["Ca", 0.2361, 0.6717, 0.8237], ["O", 0.7113, 0.3778, 0.539], ["Ca", 0.9215, 0.4916, 0.7275], ["O", 0.6787, 0.8044, 0.5379], ["Ba", 0.3548, 0.7842, 0.8841], ["Ca", 0.721, 0.0582, 0.6126], ["O", 0.7156, 0.1543, 0.6494], ["Ba", 0.5151, 0.328, 0.5742], ["O", 0.2473, 0.2058, 0.5879], ["O", 0.1044, 0.757, 0.537], ["O", 0.8603, 0.1705, 0.5388], ["Ba", 0.2112, 0.9854, 0.5626], ["O", 0.3426, 0.5355, 0.6515], ["O", 0.8961, 0.6311, 0.7553], ["Ba", 0.2415, 0.4921, 0.7508], ["O", 0.3787, 0.8573, 0.6731], ["Ba", 0.9545, 0.8856, 0.9373], ["Ba", 0.2316, 0.1646, 0.6714], ["Ba", 0.5299, 0.2992, 0.7188], ["Ca", 0.7663, 0.3797, 0.6726], ["O", 0.8517, 0.937, 0.758], ["Ca", 0.9754, 0.832, 0.7777], ["Ba", 0.944, 0.4893, 0.7888], ["O", 0.1761, 0.5103, 0.7955], ["Ba", 0.5677, 0.5392, 0.6627], ["O", 0.2665, 0.5118, 0.5893], ["Ba", 0.2731, 0.8668, 0.758], ["Ca", 0.4954, 0.6392, 0.5617], ["O", 0.1147, 0.8126, 0.9198], ["Ba", 0.8388, 0.9953, 0.6683], ["Ca", 0.8018, 0.2812, 0.5659], ["O", 0.1702, 0.0078, 0.7608], ["O", 0.3333, 0.6637, 0.5391], ["Ba", 0.6979, 0.8968, 0.8474], ["Ca", 0.1817, 0.6373, 0.5683], ["O", 0.9199, 0.1606, 0.5918], ["O", 0.1692, 0.9816, 0.6376], ["Ca", 0.2478, 0.4845, 0.9483], ["Ba", 0.1263, 0.7858, 0.6842], ["Ba", 0.1597, 0.4553, 0.6821], ["O", 0.0997, 0.2384, 0.6412], ["O", 0.5013, 0.2287, 0.677], ["Ba", 0.6257, 0.797, 0.7854], ["O", 0.1488, 0.2683, 0.9666], ["O", 0.8947, 0.6819, 0.9683], ["O", 0.2644, 0.3367, 0.7099], ["Ca", 0.9483, 0.6589, 0.8924], ["O", 0.8886, 0.893, 0.8116], ["Ca", 0.3103, 0.3926, 0.6183], ["Ba", 0.0316, 0.8384, 0.8394], ["O", 0.4907, 0.7113, 0.746], ["Ca", 0.6691, 0.604, 0.956], ["O", 0.767, 0.6276, 0.9212], ["Ba", 0.1504, 0.3081, 0.5595], ["O", 0.9557, 0.5, 0.5812], ["O", 0.4478, 0.4687, 0.9659], ["O", 0.4484, 0.7557, 0.8429], ["Ca", 0.0642, 0.0752, 0.6121], ["Ba", 0.3923, 0.2092, 0.9538], ["Ca", 0.7192, 0.7472, 0.6059], ["O", 0.7243, 0.5291, 0.6988], ["O", 0.1422, 0.9671, 0.9768], ["Ba", 0.7294, 0.0995, 0.7398], ["O", 0.3368, 0.6984, 0.9651], ["Ba", 0.4591, 0.139, 0.6307], ["O", 0.4225, 0.4308, 0.5378], ["Ca", 0.1589, 0.7417, 0.9537], ["Ca", 0.4907, 0.9398, 0.5705], ["O", 0.4697, 0.0115, 0.727], ["Ca", 0.8385, 0.9783, 0.5617], ["Ba", 0.548, 0.879, 0.9398], ["O", 0.6525, 0.366, 0.9656], ["O", 0.6228, 0.8625, 0.5883], ["O", 0.6752, 0.9282, 0.7023], ["Ba", 0.9474, 0.127, 0.7921], ["O", 0.466, 0.0256, 0.9661], ["O", 0.032, 0.0188, 0.5383], ["Ba", 0.0797, 0.1046, 0.7319], ["O", 0.6354, 0.5759, 0.5804], ["O", 0.6108, 0.8589, 0.8954], ["Ba", 0.4246, 0.7642, 0.6343], ["O", 0.0347, 0.5083, 0.9647], ["Ca", 0.5719, 0.0652, 0.6848], ["Ba", 0.0787, 0.4323, 0.8835], ["O", 0.83, 0.7428, 0.8681], ["O", 0.6754, 0.7975, 0.6422], ["O", 0.9424, 0.8582, 0.5919], ["O", 0.4559, 0.0342, 0.5377], ["O", 0.0193, 0.9546, 0.696], ["O", 0.4965, 0.3752, 0.6283], ["Ba", 0.855, 0.6381, 0.5577], ["O", 0.6128, 0.1466, 0.5908], ["Ca", 0.8488, 0.4761, 0.9418], ["O", 0.294, 0.5636, 0.9097]]}, "structure_after_r2scan": {"lattice_angstrom": [[9.567, 5.524, 0.0], [-9.567, 5.524, 0.0], [0.0, 0.0, 55.634]], "sites_fractional": [["Ga", 0.0031, 0.5052, 0.4997], ["Ga", 0.157, 0.8219, 0.5066], ["Ga", 0.9985, 0.0012, 0.5067], ["Ga", 0.1717, 0.3378, 0.498], ["Ga", 0.3372, 0.6706, 0.5069], ["Ga", 0.3351, 0.1638, 0.5003], ["Ga", 0.4882, 0.4862, 0.5074], ["Ga", 0.6669, 0.8292, 0.5063], ["Ga", 0.4932, 0.0031, 0.5075], ["Ga", 0.669, 0.3307, 0.5082], ["Ga", 0.8284, 0.6678, 0.4976], ["Ga", 0.8287, 0.1595, 0.507], ["N", 0.1711, 0.6667, 0.4922], ["N", 0.321, 0.9908, 0.4928], ["N", 0.1683, 0.1682, 0.4924], ["N", 0.3359, 0.505, 0.4921], ["N", 0.5023, 0.8385, 0.4945], ["N", 0.5036, 0.3296, 0.4933], ["N", 0.6548, 0.6542, 0.4927], ["N", 0.8336, 0.998, 0.4932], ["N", 0.6665, 0.1665, 0.4941], ["N", 0.8338, 0.5004, 0.4925], ["N", 0.9975, 0.8348, 0.4927], ["N", 0.9989, 0.3332, 0.4935], ["Ga", 0.1697, 0.6686, 0.4575], ["Ga", 0.3325, 0.9974, 0.4578], ["Ga", 0.166, 0.1648, 0.4569], ["Ga", 0.3363, 0.5038, 0.4574], ["Ga", 0.501, 0.8353, 0.4593], ["Ga", 0.5023, 0.3346, 0.4581], ["Ga", 0.6626, 0.6656, 0.4576], ["Ga", 0.8329, 0.9993, 0.4586], ["Ga", 0.6659, 0.166, 0.4592], ["Ga", 0.8317, 0.4981, 0.4569], ["Ga", 0.0022, 0.8359, 0.4576], ["Ga", 0.9975, 0.3315, 0.4572], ["N", 0.0, 0.5, 0.4461], ["N", 0.1667, 0.8333, 0.4461], ["N", 0.0, 0.0, 0.4461], ["N", 0.1667, 0.3333, 0.4461], ["N", 0.3333, 0.6667, 0.4461], ["N", 0.3333, 0.1667, 0.4461], ["N", 0.5, 0.5, 0.4461], ["N", 0.6667, 0.8333, 0.4461], ["N", 0.5, 0.0, 0.4461], ["N", 0.6667, 0.3333, 0.4461], ["N", 0.8333, 0.6667, 0.4461], ["N", 0.8333, 0.1667, 0.4461], ["Ga", 0.0, 0.5, 0.411], ["Ga", 0.1667, 0.8333, 0.411], ["Ga", 0.0, 0.0, 0.411], ["Ga", 0.1667, 0.3333, 0.411], ["Ga", 0.3333, 0.6667, 0.411], ["Ga", 0.3333, 0.1667, 0.411], ["Ga", 0.5, 0.5, 0.411], ["Ga", 0.6667, 0.8333, 0.411], ["Ga", 0.5, 0.0, 0.411], ["Ga", 0.6667, 0.3333, 0.411], ["Ga", 0.8333, 0.6667, 0.411], ["Ga", 0.8333, 0.1667, 0.411], ["N", 0.1667, 0.6667, 0.3995], ["N", 0.3333, 1.0, 0.3995], ["N", 0.1667, 0.1667, 0.3995], ["N", 0.3333, 0.5, 0.3995], ["N", 0.5, 0.8333, 0.3995], ["N", 0.5, 0.3333, 0.3995], ["N", 0.6667, 0.6667, 0.3995], ["N", 0.8333, 1.0, 0.3995], ["N", 0.6667, 0.1667, 0.3995], ["N", 0.8333, 0.5, 0.3995], ["N", 0.0, 0.8333, 0.3995], ["N", 1.0, 0.3333, 0.3995], ["Ga", 0.1667, 0.6667, 0.3643], ["Ga", 0.3333, 1.0, 0.3643], ["Ga", 0.1667, 0.1667, 0.3643], ["Ga", 0.3333, 0.5, 0.3643], ["Ga", 0.5, 0.8333, 0.3643], ["Ga", 0.5, 0.3333, 0.3643], ["Ga", 0.6667, 0.6667, 0.3643], ["Ga", 0.8333, 1.0, 0.3643], ["Ga", 0.6667, 0.1667, 0.3643], ["Ga", 0.8333, 0.5, 0.3643], ["Ga", 0.0, 0.8333, 0.3643], ["Ga", 1.0, 0.3333, 0.3643], ["N", 0.0, 0.5, 0.3528], ["N", 0.1667, 0.8333, 0.3528], ["N", 0.0, 0.0, 0.3528], ["N", 0.1667, 0.3333, 0.3528], ["N", 0.3333, 0.6667, 0.3528], ["N", 0.3333, 0.1667, 0.3528], ["N", 0.5, 0.5, 0.3528], ["N", 0.6667, 0.8333, 0.3528], ["N", 0.5, 0.0, 0.3528], ["N", 0.6667, 0.3333, 0.3528], ["N", 0.8333, 0.6667, 0.3528], ["N", 0.8333, 0.1667, 0.3528], ["Ga", 0.0, 0.5, 0.3176], ["Ga", 0.1667, 0.8333, 0.3176], ["Ga", 0.0, 0.0, 0.3176], ["Ga", 0.1667, 0.3333, 0.3176], ["Ga", 0.3333, 0.6667, 0.3176], ["Ga", 0.3333, 0.1667, 0.3176], ["Ga", 0.5, 0.5, 0.3176], ["Ga", 0.6667, 0.8333, 0.3176], ["Ga", 0.5, 0.0, 0.3176], ["Ga", 0.6667, 0.3333, 0.3176], ["Ga", 0.8333, 0.6667, 0.3176], ["Ga", 0.8333, 0.1667, 0.3176], ["N", 0.1667, 0.6667, 0.3061], ["N", 0.3333, 1.0, 0.3061], ["N", 0.1667, 0.1667, 0.3061], ["N", 0.3333, 0.5, 0.3061], ["N", 0.5, 0.8333, 0.3061], ["N", 0.5, 0.3333, 0.3061], ["N", 0.6667, 0.6667, 0.3061], ["N", 0.8333, 1.0, 0.3061], ["N", 0.6667, 0.1667, 0.3061], ["N", 0.8333, 0.5, 0.3061], ["N", 0.0, 0.8333, 0.3061], ["N", 1.0, 0.3333, 0.3061], ["H", 0.3333, 1.0, 0.2878], ["H", 0.1667, 0.1667, 0.2878], ["H", 0.3333, 0.5, 0.2878], ["H", 0.5, 0.8333, 0.2878], ["H", 0.6667, 0.6667, 0.2878], ["H", 0.6667, 0.1667, 0.2878], ["H", 0.8333, 0.5, 0.2878], ["H", 0.0, 0.8333, 0.2878], ["H", 1.0, 0.3333, 0.2878], ["Ga", 0.0056, 0.5035, 0.9972], ["Ga", 0.1625, 0.8538, 0.0022], ["Ga", 0.0221, 0.0015, 0.9985], ["Ga", 0.1625, 0.3235, 0.998], ["Ga", 0.3383, 0.6737, 0.9971], ["Ga", 0.3328, 0.1639, 0.0089], ["Ga", 0.4849, 0.4912, 0.9986], ["Ga", 0.6753, 0.8309, 0.9972], ["Ga", 0.4962, 0.0005, 0.9975], ["Ga", 0.6707, 0.3388, 0.9975], ["Ga", 0.8425, 0.6659, 0.9995], ["Ga", 0.838, 0.1676, 0.0048], ["N", 0.1702, 0.6803, 0.0093], ["N", 0.3387, 0.0006, 0.0141], ["N", 0.1684, 0.1675, 0.0137], ["N", 0.3247, 0.5003, 0.0107], ["N", 0.5089, 0.8383, 0.0097], ["N", 0.5016, 0.3332, 0.0118], ["N", 0.6641, 0.6581, 0.0097], ["N", 0.845, 0.0013, 0.0094], ["N", 0.6678, 0.1672, 0.0099], ["N", 0.8377, 0.4967, 0.0111], ["N", 0.9917, 0.8318, 0.0143], ["N", 0.0031, 0.3363, 0.0113], ["Ga", 0.1674, 0.6682, 0.0453], ["Ga", 0.3342, 0.9974, 0.0484], ["Ga", 0.1639, 0.1668, 0.048], ["Ga", 0.332, 0.5005, 0.0457], ["Ga", 0.5012, 0.8336, 0.0452], ["Ga", 0.5034, 0.3368, 0.0471], ["Ga", 0.6666, 0.6654, 0.0453], ["Ga", 0.8346, 0.9976, 0.046], ["Ga", 0.6649, 0.1669, 0.0461], ["Ga", 0.8348, 0.5, 0.0458], ["Ga", 0.9982, 0.8326, 0.0479], ["Ga", 0.0022, 0.3361, 0.0465], ["N", 0.0, 0.5, 0.0582], ["N", 0.1667, 0.8333, 0.0582], ["N", 0.0, 0.0, 0.0582], ["N", 0.1667, 0.3333, 0.0582], ["N", 0.3333, 0.6667, 0.0582], ["N", 0.3333, 0.1667, 0.0582], ["N", 0.5, 0.5, 0.0582], ["N", 0.6667, 0.8333, 0.0582], ["N", 0.5, 0.0, 0.0582], ["N", 0.6667, 0.3333, 0.0582], ["N", 0.8333, 0.6667, 0.0582], ["N", 0.8333, 0.1667, 0.0582], ["Ga", 0.0, 0.5, 0.0934], ["Ga", 0.1667, 0.8333, 0.0934], ["Ga", 0.0, 0.0, 0.0934], ["Ga", 0.1667, 0.3333, 0.0934], ["Ga", 0.3333, 0.6667, 0.0934], ["Ga", 0.3333, 0.1667, 0.0934], ["Ga", 0.5, 0.5, 0.0934], ["Ga", 0.6667, 0.8333, 0.0934], ["Ga", 0.5, 0.0, 0.0934], ["Ga", 0.6667, 0.3333, 0.0934], ["Ga", 0.8333, 0.6667, 0.0934], ["Ga", 0.8333, 0.1667, 0.0934], ["N", 0.1667, 0.6667, 0.1049], ["N", 0.3333, 1.0, 0.1049], ["N", 0.1667, 0.1667, 0.1049], ["N", 0.3333, 0.5, 0.1049], ["N", 0.5, 0.8333, 0.1049], ["N", 0.5, 0.3333, 0.1049], ["N", 0.6667, 0.6667, 0.1049], ["N", 0.8333, 1.0, 0.1049], ["N", 0.6667, 0.1667, 0.1049], ["N", 0.8333, 0.5, 0.1049], ["N", 0.0, 0.8333, 0.1049], ["N", 1.0, 0.3333, 0.1049], ["Ga", 0.1667, 0.6667, 0.14], ["Ga", 0.3333, 1.0, 0.14], ["Ga", 0.1667, 0.1667, 0.14], ["Ga", 0.3333, 0.5, 0.14], ["Ga", 0.5, 0.8333, 0.14], ["Ga", 0.5, 0.3333, 0.14], ["Ga", 0.6667, 0.6667, 0.14], ["Ga", 0.8333, 1.0, 0.14], ["Ga", 0.6667, 0.1667, 0.14], ["Ga", 0.8333, 0.5, 0.14], ["Ga", 0.0, 0.8333, 0.14], ["Ga", 1.0, 0.3333, 0.14], ["N", 0.0, 0.5, 0.1516], ["N", 0.1667, 0.8333, 0.1516], ["N", 0.0, 0.0, 0.1516], ["N", 0.1667, 0.3333, 0.1516], ["N", 0.3333, 0.6667, 0.1516], ["N", 0.3333, 0.1667, 0.1516], ["N", 0.5, 0.5, 0.1516], ["N", 0.6667, 0.8333, 0.1516], ["N", 0.5, 0.0, 0.1516], ["N", 0.6667, 0.3333, 0.1516], ["N", 0.8333, 0.6667, 0.1516], ["N", 0.8333, 0.1667, 0.1516], ["Ga", 0.0, 0.5, 0.1867], ["Ga", 0.1667, 0.8333, 0.1867], ["Ga", 0.0, 0.0, 0.1867], ["Ga", 0.1667, 0.3333, 0.1867], ["Ga", 0.3333, 0.6667, 0.1867], ["Ga", 0.3333, 0.1667, 0.1867], ["Ga", 0.5, 0.5, 0.1867], ["Ga", 0.6667, 0.8333, 0.1867], ["Ga", 0.5, 0.0, 0.1867], ["Ga", 0.6667, 0.3333, 0.1867], ["Ga", 0.8333, 0.6667, 0.1867], ["Ga", 0.8333, 0.1667, 0.1867], ["N", 0.1667, 0.6667, 0.1982], ["N", 0.3333, 1.0, 0.1982], ["N", 0.1667, 0.1667, 0.1982], ["N", 0.3333, 0.5, 0.1982], ["N", 0.5, 0.8333, 0.1982], ["N", 0.5, 0.3333, 0.1982], ["N", 0.6667, 0.6667, 0.1982], ["N", 0.8333, 1.0, 0.1982], ["N", 0.6667, 0.1667, 0.1982], ["N", 0.8333, 0.5, 0.1982], ["N", 0.0, 0.8333, 0.1982], ["N", 1.0, 0.3333, 0.1982], ["H", 0.3333, 1.0, 0.2166], ["H", 0.1667, 0.1667, 0.2166], ["H", 0.3333, 0.5, 0.2166], ["H", 0.5, 0.8333, 0.2166], ["H", 0.6667, 0.6667, 0.2166], ["H", 0.6667, 0.1667, 0.2166], ["H", 0.8333, 0.5, 0.2166], ["H", 0.0, 0.8333, 0.2166], ["H", 1.0, 0.3333, 0.2166], ["O", 0.7049, 0.8273, 0.965], ["Ca", 0.4198, 0.7994, 0.7141], ["Ba", 0.0707, 0.7532, 0.6195], ["O", 0.7634, 0.2613, 0.7053], ["Ba", 0.0018, 0.3829, 0.6208], ["O", 0.9384, 0.3391, 0.7531], ["O", 0.8875, 0.4207, 0.9057], ["O", 0.1563, 0.6119, 0.7161], ["O", 0.9987, 0.5354, 0.6555], ["O", 0.1004, 0.6004, 0.8623], ["O", 0.0858, 0.7265, 0.8025], ["Ba", 0.788, 0.7482, 0.7201], ["O", 0.2835, 0.8352, 0.5913], ["O", 0.6955, 0.0322, 0.7991], ["Ba", 0.6504, 0.6565, 0.8843], ["Ca", 0.2034, 0.6295, 0.8243], ["O", 0.7129, 0.3766, 0.5391], ["Ca", 0.9093, 0.4793, 0.7257], ["O", 0.69, 0.7979, 0.5369], ["Ba", 0.3353, 0.7263, 0.8845], ["Ca", 0.723, 0.0487, 0.6133], ["O", 0.7138, 0.1546, 0.6489], ["Ba", 0.5157, 0.3295, 0.5757], ["O", 0.2451, 0.2062, 0.5888], ["O", 0.1039, 0.7565, 0.5366], ["O", 0.854, 0.1652, 0.5387], ["Ba", 0.2032, 0.9825, 0.5647], ["O", 0.3705, 0.5395, 0.6518], ["O", 0.8688, 0.6186, 0.7536], ["Ba", 0.2143, 0.4889, 0.7537], ["O", 0.3662, 0.8547, 0.6734], ["Ba", 0.956, 0.864, 0.9328], ["Ba", 0.2251, 0.1384, 0.6725], ["Ba", 0.532, 0.2999, 0.7182], ["Ca", 0.7767, 0.3673, 0.6713], ["O", 0.8476, 0.9352, 0.7566], ["Ca", 0.9626, 0.8174, 0.7776], ["Ba", 0.91, 0.4696, 0.7884], ["O", 0.1199, 0.4467, 0.7992], ["Ba", 0.5762, 0.5133, 0.6623], ["O", 0.2695, 0.5127, 0.5901], ["Ba", 0.3074, 0.8952, 0.7641], ["Ca", 0.501, 0.6436, 0.5617], ["O", 0.1152, 0.7793, 0.9205], ["Ba", 0.8355, 0.0182, 0.6713], ["Ca", 0.8017, 0.2777, 0.5665], ["O", 0.1623, 0.0033, 0.7664], ["O", 0.3334, 0.6597, 0.5388], ["Ba", 0.6661, 0.9256, 0.8403], ["Ca", 0.1877, 0.638, 0.5691], ["O", 0.9217, 0.1583, 0.5914], ["O", 0.1689, 0.9809, 0.6364], ["Ca", 0.2279, 0.4653, 0.9474], ["Ba", 0.1092, 0.757, 0.6845], ["Ba", 0.1786, 0.4462, 0.6821], ["O", 0.1067, 0.2409, 0.643], ["O", 0.5081, 0.2397, 0.6753], ["Ba", 0.6262, 0.795, 0.782], ["O", 0.132, 0.2573, 0.9677], ["O", 0.8857, 0.6765, 0.9677], ["O", 0.2814, 0.3252, 0.7099], ["Ca", 0.9654, 0.6373, 0.8906], ["O", 0.8714, 0.8847, 0.8122], ["Ca", 0.3157, 0.3921, 0.6189], ["Ba", 0.0377, 0.8529, 0.8369], ["O", 0.4315, 0.7361, 0.7528], ["Ca", 0.6625, 0.604, 0.9545], ["O", 0.7624, 0.6177, 0.9206], ["Ba", 0.1503, 0.3083, 0.5606], ["O", 0.9609, 0.4972, 0.5803], ["O", 0.4453, 0.4542, 0.9665], ["O", 0.4294, 0.7437, 0.8405], ["Ca", 0.06, 0.0739, 0.6133], ["Ba", 0.4009, 0.2084, 0.9521], ["Ca", 0.7246, 0.753, 0.6056], ["O", 0.7569, 0.5288, 0.6971], ["O", 0.1442, 0.9654, 0.9762], ["Ba", 0.722, 0.0911, 0.7395], ["O", 0.3424, 0.6875, 0.9642], ["Ba", 0.4637, 0.1354, 0.6302], ["O", 0.4181, 0.4255, 0.5371], ["Ca", 0.1712, 0.7397, 0.955], ["Ca", 0.4921, 0.9443, 0.5708], ["O", 0.4601, 0.0244, 0.726], ["Ca", 0.8405, 0.9772, 0.5616], ["Ba", 0.5607, 0.8898, 0.9391], ["O", 0.6543, 0.3566, 0.9654], ["O", 0.6259, 0.8612, 0.5857], ["O", 0.6502, 0.9123, 0.7026], ["Ba", 0.9472, 0.1334, 0.7918], ["O", 0.455, 0.0151, 0.9663], ["O", 0.0401, 0.0294, 0.5379], ["Ba", 0.0939, 0.1017, 0.7341], ["O", 0.6394, 0.58, 0.58], ["O", 0.6006, 0.8407, 0.8975], ["Ba", 0.4336, 0.7678, 0.6364], ["O", 0.0345, 0.5053, 0.965], ["Ca", 0.5603, 0.0612, 0.6855], ["Ba", 0.0321, 0.3687, 0.8832], ["O", 0.8911, 0.7714, 0.8728], ["O", 0.7044, 0.8552, 0.6381], ["O", 0.9474, 0.8589, 0.5904], ["O", 0.4534, 0.0358, 0.5373], ["O", 0.0123, 0.9414, 0.698], ["O", 0.5068, 0.3747, 0.6252], ["Ba", 0.8572, 0.6353, 0.5584], ["O", 0.6138, 0.1452, 0.5908], ["Ca", 0.8497, 0.4776, 0.9411], ["O", 0.2437, 0.498, 0.9082]]}, "definitions": "The barrier for holes is the channel's valence edge less the insulator's, and that for electrons is the insulator's conduction edge less the channel's. By our own rule, the glass's valence edge passes over one filled level for every 20 anions, which in oxides usually puts it 0.2 to 0.7 eV under the highest, and with nitrogen can put it further. Its conduction edge passes over up to as many empty levels that are spread over fewer than ten atoms.", "run_times": ["r²SCAN and HSE06 on the channel's crystal (4 atoms): 11 s on 16 vCPUs (Intel Xeon).", "melt, quench and vibrations of the glass with PET-MAD, 6 runs (96 atoms): 1,419 to 2,198 s each on 4 vCPUs (AMD EPYC).", "r²SCAN relaxation of the glass in the DFT code, 6 runs (96 atoms): 370 to 1,364 s each on 16 vCPUs (Intel Xeon).", "levels of the glass in the DFT code, once with HSE06 and twice with dielectric-dependent PBE0, 6 runs (96 atoms): 378 to 647 s each on 16 vCPUs (Intel Xeon).", "melt and quench of the insulator on the channel with PET-MAD, 10 runs (277 atoms): 812 to 1,783 s each on 16 vCPUs (AMD EPYC).", "r²SCAN relaxation of the stack in the DFT code, 10 runs (367 atoms): 680 to 2,554 s each on 16 vCPUs (Intel Xeon)."]}